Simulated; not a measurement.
{"formula": "KTaO3", "space_group": "Pm-3m", "property": "the electronic and static permittivities, Born charges and optical vibrations at Γ", "method": {"name": "the dielectric response, starting from the crystal as relaxed in HSE06+D3", "program": "our DFT code", "run_in": "HSE06+D3", "as_run": ["Our DFT code calculated the response to a field and the vibrations at Γ by perturbation theory in HSE06+D3, for the relaxed crystal."], "by_quantity": ["birefringence: HSE06+D3, of the electrons alone, at long wavelengths; in size", "refractive index: HSE06+D3, of the electrons alone, at long wavelengths"], "in_general": "Perturbation theory gives the electronic permittivity and, except in most magnets, the Born charges. Where it can't take the ground state's functional, another stands in. Harmonic vibrations give the ions' part. Against measurements, r²SCAN's electronic permittivity was typically 5% off (HSE06's 2%), at worst 31% high or 66% low, and the top frequency 3%. Across 120 crystals, r²SCAN's static permittivity was typically 4% off below 20, and 21% above. Our DFT code gives the electrons' response and force constants. A repeat uses VASP. Our own scripts take slopes where runs give only forces or Berry phases, impose symmetry and sum rules, find the modes, and apply Gonze and Lee's formulas."}, "notes": ["Our DFT code calculated the response to a field and the vibrations at Γ by perturbation theory in HSE06+D3, for the relaxed crystal."], "caution": "Some of these results are doubtful; see the notes after them.", "values": {"electronic_permittivity": 4.51, "static_permittivity": null, "refractive_index": 2.123, "birefringence": 0, "lowest_optical_vibration_at_Γ_in_cm⁻¹": 71, "highest_vibration_at_Γ_without_the_longitudinal_shift_in_cm⁻¹": 553, "highest_vibration_at_Γ_with_the_longitudinal_shift_in_cm⁻¹": 835}, "structure": {"cell": {"a": 3.96}, "sites": [["K", "1a", 0, 0, 0], ["Ta", "1b", 0.5, 0.5, 0.5], ["O", "3c", 0, 0.5, 0.5]], "relaxed_in": "HSE06+D3", "starting_structure": "a measured one from the Crystallography Open Database"}, "notes_on_the_results": {"notes": ["Electronic permittivity ε∞, with the ions held: 4.51. Well below the gap and above the vibrations, the mean gives a refractive index of 2.123.", "Born charges in e, as means over directions: K +1.15, Ta +8.37, O −3.17 (principal values −6.23, −1.64 and −1.64).", "The static permittivity is too unsure to count as a result. It rests on a polar vibration so soft, at 71 cm⁻¹, that a small error in the forces would change it by more than a fifth. As calculated, the static permittivity would be 321. The polar vibrations' mean frequency, weighted by what each adds and taken over inverse squares, is only roughly 72 cm⁻¹.", "Optical vibrations at Γ, without the longitudinal shift, in cm⁻¹: 71* (×3), 197* (×3), 271 (×3), 553* (×3). Those marked * are infrared-active. The lowest one's kinetic energy is 67% O and 28% Ta, and the highest one's 100% O. With the field that a long polar wave brings, the highest frequency in any direction is 835 cm⁻¹, and that vibration's kinetic energy is 92% O."], "on_the_method": {"caveats": ["The static permittivity is too unsure to count as a result. It rests on a polar vibration so soft, at 71 cm⁻¹, that a small error in the forces would change it by more than a fifth."]}}, "run_times": {"this_calculation": ["Our DFT code, HSE06+D3 DFPT Γ-point phonons with their ground state (5 atoms, 128 k-points): 99 s on 16 vCPUs (AMD EPYC).", "Our DFT code, HSE06 single point (5 atoms, 54 k-points): 4 s on 16 vCPUs (AMD EPYC).", "Our DFT code, HSE06 DFPT permittivity and Born charges with their ground state (5 atoms, 54 k-points, 96-point k-mesh for the field's response in a reduced basis, 3×3×3 k-mesh for the exact exchange in that response): 81 s on 16 vCPUs (Intel Xeon).", "Together these used 49 vCPU-minutes."]}}